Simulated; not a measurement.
{"formula": "NaNO2", "space_group": "Imm2", "property": "the elastic constants, and the bulk, shear and Young's moduli", "method": {"name": "small strains, starting from the crystal as relaxed in BEEF-vdW", "program": "VASP 6.6.1", "run_in": "BEEF-vdW", "as_run": ["VASP strained the relaxed crystal, in BEEF-vdW."], "by_quantity": ["bulk modulus: BEEF-vdW, Hill's mean"], "in_general": "The cell is strained slightly along each independent direction, its atoms are relaxed, and the elastic constants are read from the stresses, in the ground state's own method and magnetic order. The moduli are Hill's means for a dense polycrystal at 0 K. They say how a perfect crystal gives at first, and nothing of when it yields or breaks. Our DFT code, VASP or ABINIT gives the forces and stresses, and our own scripts fit the constants to them. Outside our DFT code they also relax the atoms, and they correct VASP's stress for its cutoff."}, "notes": ["VASP strained the relaxed crystal, in BEEF-vdW."], "structure": {"cell": {"a": 3.631, "b": 5.495, "c": 5.652}, "sites": [["Na", "2a", 0, 0, 0], ["N", "2a", 0, 0, 0.4637], ["O", "4d", 0, 0.1939, 0.5851]], "relaxed_in": "BEEF-vdW", "starting_structure": "a measured one from the Crystallography Open Database"}, "values": {"bulk_modulus_in_GPa": 27, "shear_modulus_in_GPa": 12, "Young's_modulus_in_GPa": 32}, "notes_on_the_results": {"notes": ["Elastic constants in GPa (atoms relaxed under strains of about 1%, x along a and y in the plane of a and b): C₁₁ = 34.2, C₁₂ = 18.8, C₁₃ = 13.3, C₂₂ = 67.0, C₂₃ = 15.7, C₃₃ = 58.9, C₄₄ = 13.3, C₅₅ = 7.1, C₆₆ = 9.7.", "A polycrystal, by Hill's mean: bulk modulus 27.2 GPa, shear modulus 12.4 GPa, Young's modulus 32.4 GPa, Poisson's ratio 0.30."]}, "run_times": {"this_calculation": ["The learned potential PET-OMat, finite-difference Hessian to precondition DFT's relaxation, 6 runs (4 atoms): 8 to 9 s each on 4 vCPUs (AMD EPYC), summing to 49 s.", "VASP, BEEF-vdW relaxation in a fixed cell for the elastic constants, 6 runs (4 atoms, 320 k-points): from 46 s (4 steps) to 97 s (5 steps) on 16 vCPUs, summing to 6.7 min.", "Together these used 1.8 vCPU-hours."]}}